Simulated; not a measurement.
{"formula": "TiSb3(PO4)6", "space_group": "R3", "property": "orbital make-up of the electronic states", "method": {"name": "r²SCAN+U (U = 1.4 eV on Ti), with Löwdin's projections of the states", "program": "our DFT code", "known_error": "In our tests on eleven compounds of Cr to Ni, VASP's U, which acts on other orbitals than our DFT code's, gave the d states 1 to 9 points more of the valence edge, in one made the lowest empty state another band's, and moved the d states' centre up by up to 0.4 eV and the anion's p down by up to 0.6 in the five where those were compared, while another choice of orbitals often changes a share by 10 to 60% of itself."}, "notes": ["Our DFT code projects the states on free atoms' orbitals, made orthogonal by Löwdin's method, and our own script averages over energy, so counts and shares are approximate.", "A shell's centre is the mean energy of the middle 80% of its filled states, over all its element's atoms, and its marks are the means around their 10% and 90% points. Its count includes its share of the bonds, so a formally empty shell has one too.", "Energies are from the valence-band top, and states are counted down to −12 eV, or −17 for Sb 5s. A shell may have gaps between its marks, so its centre is a mean and needn't be a level. Weight in a distant band can pull a mark far out, and the centre too.", "The U lowers the filled states of the shell that it acts on and raises the empty ones, so these figures depend on its size.", "The shares of the highest filled and the lowest empty state are means over any states that are degenerate with them. Those within 0.3 eV can differ, since a flatter band nearby can outweigh that state.", "The rest of the states lies in shells that aren't named, such as most elements' outer s, or in no orbital, as between the atoms. Most metals' empty p shells aren't projected on, so their neighbours' counts and shares take in part of that weight.", "These states are calculated without spin–orbit coupling, which would split Sb 5p.", "The remaining notes are on the crystal's structure and ground state.", "r²SCAN+U can choose the wrong magnetic order, or give one to a crystal that really has none."], "caution": "Some of these results are doubtful; see the notes after them.", "structure": {"cell": {"a": 8.339, "c": 22.813}, "sites": [["Ti", "3a", 0, 0, 0.0012], ["Sb", "3a", 0, 0, 0.2055], ["Sb", "3a", 0, 0, 0.5085], ["Sb", "3a", 0, 0, 0.7164], ["P", "9b", 0.0073, 0.2916, 0.1084], ["P", "9b", 0.0007, 0.7107, 0.607], ["O", "9b", -0.0446, 0.1735, 0.7713], ["O", "9b", 0.0162, 0.2001, 0.052], ["O", "9b", 0.0732, 0.8563, 0.2543], ["O", "9b", 0.0838, 0.8623, 0.5584], ["O", "9b", 0.1887, 0.4448, 0.8246], ["O", "9b", 0.1529, 0.7053, 0.3299], ["O", "9b", 0.1396, 0.6471, 0.6172], ["O", "9b", 0.2067, 0.4445, 0.1255]], "relaxed_in": "r²SCAN+U (U = 1.4 eV on Ti)", "starting_structure": "a calculated one from the Materials Project"}, "values": {"filled_shells": {"Ti 3d": {"electrons_per_atom": 1.8, "centre_eV": -6.54, "lower_mark_eV": -9.4, "upper_mark_eV": -3.9}, "Sb 5s": {"electrons_per_atom": 0.9, "centre_eV": -10.76, "lower_mark_eV": -14.0, "upper_mark_eV": -0.4}, "Sb 5p": {"electrons_per_atom": 1.1, "centre_eV": -9.23, "lower_mark_eV": -11.5, "upper_mark_eV": -5.4}, "P 3p": {"electrons_per_atom": 1.0, "centre_eV": -7.91, "lower_mark_eV": -10.0, "upper_mark_eV": -5.1}, "O 2p": {"electrons_per_atom": 4.9, "centre_eV": -5.57, "lower_mark_eV": -9.4, "upper_mark_eV": -3.4}}, "shares_within_0.3_eV_of_the_valence_band_top_percent": {"Sb 5s": 42, "O 2p": 38, "P 3p": 4, "Ti 3d": 1, "the rest": 15}, "shares_within_0.3_eV_of_the_conduction_band_bottom_percent": {"Ti 3d": 36, "Sb 5s": 25, "O 2p": 24, "P 3p": 4, "the rest": 11}, "shares_of_the_highest_filled_state_percent": {"Sb 5s": 42, "O 2p": 40, "P 3p": 3, "Ti 3d": 1, "the rest": 13}, "shares_of_the_lowest_empty_state_percent": {"Sb 5s": 39, "O 2p": 31, "Ti 3d": 8, "P 3p": 5, "the rest": 17}}, "ground_state": {"method": "r²SCAN+U", "program": "our DFT code", "energy_above_hull_meV_per_atom": 20, "magnetic_order": "antiferromagnetic", "kind_of_order_is_decided_in_this_method": false}, "notes_on_the_results": {"notes": ["What a shell has below the lowest energy that is counted, as in the 2s bands of N, O and F, is left out, so its count can be short. That limit may run through a band here, so the marks and centres of Sb 5p may depend on it.", "The remaining notes are on the crystal's structure and ground state.", "The crystal's relaxation moved far from the starting structure.", "Started from a learned potential's guess instead, DFT relaxes the crystal into another form, with space group R3 and 13.22 Å³ per atom, which is 4 meV per atom lower.", "Where a spin is spread over several atoms, as here, the gap in r²SCAN+U was mostly from a tenth to nearly all of HSE06's in our tests."]}, "run_times": {"this_property": ["Our DFT code, r²SCAN+U single point with density of states (68 atoms, 48 k-points, 245-point k-mesh for the density of states, spin-polarised): 20 min on 16 vCPUs (AMD EPYC)."]}}